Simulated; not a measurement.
{"material": "rutile TiO₂ with 2 Y for Ti and 1 O vacancy in 24 formula units, in the lowest arrangement found, stress-free", "wanted": "its energy against competing phases", "series": ["rutile TiO₂ with 2 M for Ti and 1 O vacancy in 24 formula units, in the lowest arrangement found, stress-free: M changes", "rutile TiO₂ with n times 2 Y for Ti and 1 O vacancy, in the lowest arrangement found, stress-free: the share changes"], "method": "Plane-wave PAW DFT in VASP 6.6.1 (a patched build, r10), at 0 K and without spin, in a neutral periodic cell, Ti₂₂Y₂O₄₇. It has a cutoff of 600 eV, mostly the GW potentials, a correction for Pulay stress, and 4 k-points, moved a quarter of a step off Γ. The learned potential PET-MAD relaxed all 100 distinct arrangements of the added and missing atoms. It then searched for distortions from 222 shaken starts, and PBEsol relaxed its lowest 6 minima and went on from the lowest. The arrangements had two searches, of which the second and longer favoured symmetric ones, and replaced the first only if PBEsol put it 3 meV per formula unit lower. As the cell repeats, its added Y atoms form endless rows of sites under 4.7 Å apart. Each functional relaxed the atoms and the lattice itself, and went on downhill wherever a vibration at Γ was unstable, alone or with a strain, whose stiffness was taken from the learned potential. So only distortions with this cell's period were tried. Each other phase has its own search and relaxations, in a cell and on a k-mesh of its own. HSE06's energies are for the r²SCAN+rVV10 structures, as PBEsol's on a fine k-mesh plus the hybrid's change from it on a coarse one.", "definitions": "A formula unit is that of the undoped host, TiO₂, with its share of any added or missing atoms. Energies have no zero-point or thermal part, and no surfaces. A cell's framework is the bonds of the cations on Ti's sites, up to 1.3 times each one's mean length. The cell counts as its phase while it keeps most of the ideal framework's bonds, gains few others, and keeps roughly its shape, so it may be tilted, distorted, or rebuilt around a dopant. Coordinations are Hoppe's effective ones.", "known_errors": ["Against measurements, where the first method is judged by marks that were set beforehand.", "The enthalpy from undoped rutile to anatase, brookite and α-PbO₂-type TiO₂, in r²SCAN+rVV10, PBEsol, the LDA and HSE06: 3 changes are off by 169%, 287%, 240% and 305% of their mean size (mark 50%); the sign is right in 0, 0, 0 and 0 of 3 (mark 100%). That misses.", "Every method here puts undoped anatase, brookite and α-PbO₂-type TiO₂ below rutile, though all three are measured to lie above it.", "In four cases, finer k-meshes moved these energies by up to 1.5 meV per formula unit (6% of that difference), and HSE06's by up to 4 meV (1% of that one).", "A doped cell is one arrangement, and not an average over them. So the arrangement, and the cell's shape, can decide the sign of a change, and of a trend with the share.", "The learned potential slightly favours polar forms. Of the first 135 cells that were searched again from another seed, two ended lower, by 1 and 4 meV per formula unit. "], "the anatase phase's energy over the rutile one's, in meV per formula unit": {"r²SCAN+rVV10": -11.7, "PBEsol": -65.9, "LDA": -43.7, "HSE06": -92.7, "methods_agree_on_the_sign": "yes"}, "changes": {"from": "rutile TiO₂, stress-free", "the anatase phase's energy over the rutile one's, in meV per formula unit": {"r²SCAN+rVV10": -7.4, "PBEsol": -3.1, "LDA": -9.1, "HSE06": -1.4, "methods_agree_on_the_sign": "too close to tell"}}, "each_phase_in_r²SCAN+rVV10": {"rutile": {"space_group": "P1", "a_b_c_A": [4.637, 4.644, 3.013], "volume_per_formula_unit_A3": 32.41, "mean_bond_A_and_coordination": {"Ti": [1.936, 5.5], "Y": [2.22, 6.0]}, "framework's_bonds": {"ideal": 141, "lost": 1, "new": 0}, "largest_shift_from_an_ideal_site_A": 0.41, "HSE06_gap_eV": 3.72}, "anatase": {"space_group": "Pm", "a_b_c_A": [3.792, 3.796, 9.803], "volume_per_formula_unit_A3": 35.28, "mean_bond_A_and_coordination": {"Ti": [1.938, 5.7], "Y": [2.192, 5.7]}, "framework's_bonds": {"ideal": 141, "lost": 0, "new": 0}, "largest_shift_from_an_ideal_site_A": 0.6, "HSE06_gap_eV": 3.68}}, "run_times": ["a search with the learned potential PET-MAD, 2 runs (71 atoms): 620 to 860 s each on 16 vCPUs (AMD EPYC, Intel Xeon).", "a search with the learned potential PET-MAD, 2 runs (71 atoms): 839 to 860 s each on 32 vCPUs (AMD EPYC).", "PBEsol relaxation in VASP, 18 runs (71 atoms): 652 to 1,320 s each on 32 vCPUs (AMD EPYC, Intel Xeon).", "PBEsol forces on displaced atoms in VASP, 66 runs (71 atoms): 1,823 to 5,632 s each on 32 vCPUs (AMD EPYC, Intel Xeon).", "r²SCAN+rVV10 relaxation in VASP, 3 runs (71 atoms): 3,043 to 4,152 s each on 32 vCPUs (AMD EPYC, Intel Xeon).", "PBEsol permittivity and Born charges by perturbation theory in VASP, 3 runs (71 atoms): 5,740 to 10,398 s each on 32 vCPUs (AMD EPYC).", "r²SCAN+rVV10 forces on displaced atoms in VASP, 29 runs (71 atoms): 1,476 to 3,708 s each on 32 vCPUs (AMD EPYC, Intel Xeon).", "r²SCAN+rVV10 relaxation under constant forces in VASP, 8 runs (71 atoms): 2,004 to 4,242 s each on 32 vCPUs (AMD EPYC, Intel Xeon).", "r²SCAN+rVV10 levels on a fine mesh in VASP (71 atoms): 4,634 s on 32 vCPUs (AMD EPYC).", "PBEsol relaxation under constant forces in VASP, 6 runs (71 atoms): 936 to 1,413 s each on 32 vCPUs (AMD EPYC, Intel Xeon).", "PBEsol levels on a fine mesh in VASP, 3 runs (71 atoms): 2,201 to 3,021 s each on 32 vCPUs (AMD EPYC).", "LDA relaxation in VASP, 4 runs (71 atoms): 624 to 1,340 s each on 32 vCPUs (AMD EPYC).", "LDA forces on displaced atoms in VASP, 18 runs (71 atoms): 791 to 3,540 s each on 32 vCPUs (AMD EPYC, Intel Xeon).", "LDA permittivity and Born charges by perturbation theory in VASP (71 atoms): 6,095 s on 32 vCPUs (AMD EPYC).", "LDA relaxation under constant forces in VASP, 6 runs (71 atoms): 556 to 1,425 s each on 32 vCPUs (AMD EPYC, Intel Xeon).", "LDA levels on a fine mesh in VASP (71 atoms): 2,467 s on 32 vCPUs (AMD EPYC).", "HSE06 single point in VASP, 2 runs (71 atoms): 3,676 to 5,355 s each on 32 vCPUs (AMD EPYC).", "dielectric-dependent hybrid single point in VASP (71 atoms): 5,871 s on 32 vCPUs (AMD EPYC)."]}